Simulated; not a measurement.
{"material": "amorphous SiO₂/largely crystalline HfO₂ with an oxide layer of 75% Ac and 25% Lu", "family": "dipole layers between amorphous silica and largely crystalline hafnia", "design": {"dopant": "Ac", "codopant": "Lu", "share": 25}, "added_cations_1e14_per_cm2": {"Ac": 5.44, "Lu": 1.81}, "method": "Learned potentials made this structure. NEP89 quenched the two films, and PET-MAD relaxed them, and then, with every mass set to 25 u, melted the middle of the stack at 5000 K, held it at 3200 K for 4.5 ps, cooled it to 1400 K in 9 ps and then to 100 K, and relaxed it. r²SCAN at 500 eV (PAW, Γ point, dipole correction) then relaxed it for up to 12 steps, towards 0.12 eV/Å. Atoms tagged 0 stayed where the potentials put them, and those tagged 2 moved as one body. The undoped stacks' and crystalline oxides' values were calculated beforehand in the DFT code, with the same PAW files. A threshold shift is the vacuum step of a blank, which is the same stack with a layer of HfO₂, less this stack's.", "check_against_measurements": "This method missed its check: for six elements, differences between mean shifts were 0.32 V off, where 0.25 was allowed and predicting no change gives 0.44. That supports a large change's direction, and not its size. The other quantities are unchecked. No measured shift was compared for Ac. No measured shift was compared for Lu.", "limits": "There is no silicon channel, gate metal or fixed charge, and the layer was put at the interface by hand. The potentials have no explicit long-range electrostatics. PET-MAD's energies favour large dipoles more than r²SCAN's do, so it probably exaggerates differences between layers. The slab's free faces can set its gap. The melt's height is fixed by an assumed volume for each oxide, which the added thickness mostly repeats.", "note": "This is one small glass. Its step scatters from glass to glass by 0.6 to 1.2 V, depending on the layer, so only the mean of many is a prediction. A state's shares are as the DFT code divides it among the atoms, and another division would give other shares.", "zero_of_the_shifts": "The blank only adds HfO₂ to HfO₂, which should shift nothing, yet its vacuum step lies 0.26 ± 0.05 V from that of the stack with no layer, for an unknown cause. So the zero of these shifts is unsure by about that much, and those from the blank were mostly more negative than the measured ones.", "threshold_shift_of_all_cells_V": {"mean": -0.499, "standard_error": 0.071, "cells": 128, "mean_from_the_stack_with_no_layer": -0.234}, "r2SCAN": {"vacuum_step_hafnia_less_silica_eV": -0.803, "slab_gap_eV": 3.934, "highest_filled_state_shares": {"O": 0.94, "Si": 0.0, "Hf": 0.03, "Ac": 0.02, "Lu": 0.01}, "lowest_empty_state_shares": {"O": 0.39, "Si": 0.0, "Hf": 0.6, "Ac": 0.0, "Lu": 0.0}, "threshold_shift_V": -1.141, "largest_force_left_eV_per_angstrom": 0.496, "dopants": {"Ac": {"effective_coordination_number": 6.04, "oxygen_bond_angstrom": 2.568, "share_of_its_oxygens_on_Si": 0.43, "share_of_its_oxygens_on_Hf": 0.57}, "Lu": {"effective_coordination_number": 5.14, "oxygen_bond_angstrom": 2.205, "share_of_its_oxygens_on_Si": 0.45, "share_of_its_oxygens_on_Hf": 0.45}}, "Si_O_Si_bridges": 43, "oxygens_on_one_Si": 10, "O_O_bonds": 0}, "structure_from_the_learned_potentials": {"cell_angstrom": [10.5, 10.5, 30.0], "elements": "O O O O O Si Si O Si Si Si Si O O O O O O Si O O O Si O Si Si O Si Si O O O O O O Si O O O O Si O O O O Si Si Si O O O Si Si Si O O O O O O O Si O O O Si O O Si Si O O Hf Hf O Hf Hf O Hf O O O O O Hf O O O O Hf O O Hf Hf Hf Hf Hf O Hf O O Hf Hf O O O O O O O O Hf O O Hf O Hf O O O O O Hf O O Hf O O O O O Hf O O O O Hf O Hf O O O Hf O Ac O Lu O O O Ac O O Ac Ac O O O O O Ac Ac O Lu", "tags": "11100010101011010011110001001100010111001110101101010011110111000111000021212112221112111112212111112221211122222222222121111112212221112112122211111111111111111111", "positions_angstrom": [[7.552, 0.599, 10.088], [10.47, 8.523, 12.769], [9.582, 1.844, 14.627], [3.056, 2.138, 5.423], [9.836, 2.84, 7.716], [6.588, 8.017, 8.673], [10.447, 7.287, 11.752], [6.633, 6.939, 7.468], [3.206, 10.019, 10.171], [5.746, 5.693, 6.98], [4.708, 2.048, 11.134], [9.728, 3.36, 6.162], [9.746, 9.864, 10.497], [5.455, 9.015, 16.601], [7.892, 8.933, 8.518], [3.911, 0.968, 10.249], [4.562, 0.267, 6.59], [6.863, 2.815, 7.656], [5.623, 8.312, 11.305], [1.845, 10.116, 11.033], [5.663, 4.102, 13.61], [6.305, 7.39, 10.148], [1.737, 2.535, 6.257], [1.404, 1.349, 7.333], [3.181, 6.99, 6.836], [1.846, 6.493, 9.507], [0.522, 5.616, 8.665], [4.098, 9.515, 7.457], [9.313, 1.958, 13.067], [4.201, 8.942, 10.9], [2.936, 9.624, 8.609], [5.341, 8.984, 8.346], [10.031, 4.957, 6.287], [0.144, 1.169, 12.362], [1.696, 6.51, 6.435], [0.437, 0.403, 10.955], [4.659, 9.398, 14.094], [2.918, 7.501, 13.028], [3.284, 7.019, 8.471], [5.412, 4.876, 8.342], [4.756, 10.11, 15.609], [0.552, 1.578, 9.832], [5.45, 7.32, 12.594], [1.871, 3.975, 7.025], [3.797, 2.775, 12.234], [6.883, 3.196, 6.061], [2.394, 6.059, 12.385], [4.099, 3.698, 13.576], [3.531, 8.483, 6.334], [3.089, 4.952, 13.298], [0.426, 2.668, 5.301], [4.345, 7.81, 13.74], [5.512, 3.273, 8.456], [0.095, 1.511, 8.288], [0.902, 7.516, 10.37], [9.002, 6.685, 11.477], [2.677, 5.801, 10.769], [0.787, 6.078, 12.616], [6.562, 4.777, 5.932], [5.887, 1.364, 11.989], [8.234, 0.716, 12.767], [8.63, 10.134, 9.325], [9.449, 0.382, 8.191], [4.343, 6.039, 6.256], [8.344, 2.953, 5.453], [7.126, 0.418, 11.65], [5.45, 3.021, 10.054], [6.712, 9.372, 11.794], [0.892, 5.282, 7.127], [4.426, 1.811, 6.214], [4.299, 2.592, 7.637], [5.72, 2.302, 5.366], [7.401, 1.698, 24.269], [2.106, 0.086, 19.499], [2.148, 0.555, 24.688], [0.57, 2.735, 20.654], [3.9, 1.705, 24.269], [2.134, 9.123, 21.023], [0.223, 8.149, 20.626], [2.145, 5.808, 24.696], [0.397, 2.958, 22.69], [9.148, 8.248, 24.638], [3.567, 6.532, 19.207], [5.699, 9.358, 20.956], [3.979, 2.629, 20.498], [5.652, 0.554, 24.692], [3.701, 3.937, 18.854], [7.757, 8.879, 18.69], [3.692, 9.229, 18.962], [7.266, 3.007, 20.349], [0.421, 1.256, 19.292], [0.395, 5.484, 22.882], [3.896, 6.958, 24.266], [9.461, 8.715, 17.474], [9.148, 9.616, 23.16], [5.442, 5.156, 19.027], [7.445, 8.208, 20.561], [5.45, 4.167, 20.964], [9.378, 5.375, 19.373], [8.478, 8.362, 15.75], [9.146, 5.806, 24.699], [0.397, 1.701, 24.269], [5.649, 9.619, 23.163], [3.181, 10.314, 16.052], [5.648, 5.81, 24.696], [9.402, 0.171, 16.952], [0.655, 9.06, 18.85], [2.286, 1.449, 20.988], [7.4, 0.233, 22.871], [5.647, 2.997, 24.643], [9.149, 2.993, 24.652], [2.147, 9.622, 23.16], [2.144, 8.249, 24.632], [0.397, 8.21, 22.679], [7.398, 6.955, 24.268], [0.397, 0.236, 22.874], [9.147, 4.365, 23.177], [7.407, 2.956, 22.69], [5.644, 8.251, 24.638], [2.125, 4.044, 20.95], [3.898, 8.21, 22.68], [8.255, 1.821, 19.114], [9.885, 2.019, 17.581], [0.808, 6.364, 19.918], [3.565, 1.324, 18.748], [4.143, 8.073, 20.51], [0.326, 3.89, 18.933], [7.402, 8.205, 22.682], [3.897, 5.483, 22.883], [7.783, 5.658, 14.793], [3.901, 0.236, 22.876], [5.648, 4.371, 23.174], [2.15, 2.996, 24.644], [5.86, 6.942, 20.156], [8.989, 6.887, 20.644], [7.478, 4.874, 19.438], [0.396, 6.957, 24.266], [9.246, 3.834, 21.0], [2.073, 5.108, 18.957], [9.146, 0.55, 24.69], [9.149, 9.398, 21.059], [7.4, 5.482, 22.882], [2.145, 4.369, 23.172], [3.9, 2.958, 22.687], [7.436, 5.226, 12.374], [9.342, 6.571, 17.753], [6.647, 7.239, 15.934], [5.934, 5.7, 17.177], [5.717, 1.621, 20.585], [8.998, 3.708, 16.813], [10.142, 5.631, 15.673], [8.839, 3.352, 12.484], [5.468, 1.027, 15.996], [6.108, 0.364, 18.515], [10.267, 9.916, 14.552], [0.609, 8.242, 16.171], [3.766, 3.092, 15.019], [1.76, 5.658, 17.092], [6.053, 3.141, 18.365], [1.146, 2.107, 16.751], [2.87, 7.833, 16.955], [6.682, 3.58, 16.015], [4.574, 6.99, 15.084], [3.154, 1.931, 16.639]]}, "structure_after_r2SCAN": {"cell_angstrom": [10.5, 10.5, 30.0], "elements": "O O O O O Si Si O Si Si Si Si O O O O O O Si O O O Si O Si Si O Si Si O O O O O O Si O O O O Si O O O O Si Si Si O O O Si Si Si O O O O O O O Si O O O Si O O Si Si O O Hf Hf O Hf Hf O Hf O O O O O Hf O O O O Hf O O Hf Hf Hf Hf Hf O Hf O O Hf Hf O O O O O O O O Hf O O Hf O Hf O O O O O Hf O O Hf O O O O O Hf O O O O Hf O Hf O O O Hf O Ac O Lu O O O Ac O O Ac Ac O O O O O Ac Ac O Lu", "tags": "11100010101011010011110001001100010111001110101101010011110111000111000021212112221112111112212111112221211122222222222121111112212221112112122211111111111111111111", "positions_angstrom": [[7.62, 0.522, 10.148], [10.624, 8.461, 12.67], [9.551, 1.52, 14.781], [3.056, 2.138, 5.423], [9.836, 2.84, 7.716], [6.588, 8.017, 8.673], [10.446, 7.244, 11.675], [6.633, 6.939, 7.468], [3.278, 9.911, 10.173], [5.746, 5.693, 6.98], [4.787, 1.903, 11.088], [9.728, 3.36, 6.162], [9.845, 9.794, 10.444], [5.479, 8.446, 16.202], [7.892, 8.933, 8.518], [4.2, 0.736, 10.159], [4.562, 0.267, 6.59], [6.863, 2.815, 7.656], [5.605, 8.153, 11.249], [1.951, 10.174, 11.048], [5.49, 3.976, 13.124], [6.334, 7.304, 10.075], [1.737, 2.535, 6.257], [1.404, 1.349, 7.333], [3.181, 6.99, 6.836], [1.864, 6.435, 9.474], [0.522, 5.616, 8.665], [4.098, 9.515, 7.457], [9.331, 1.665, 13.202], [4.146, 8.71, 10.857], [2.936, 9.624, 8.609], [5.341, 8.984, 8.346], [10.031, 4.957, 6.287], [0.184, 1.039, 12.416], [1.696, 6.51, 6.435], [0.486, 0.353, 10.965], [4.558, 8.9, 13.769], [2.93, 7.047, 12.845], [3.284, 7.019, 8.471], [5.412, 4.876, 8.342], [4.649, 9.516, 15.297], [0.538, 1.556, 9.845], [5.509, 6.974, 12.361], [1.871, 3.975, 7.025], [3.666, 2.432, 12.096], [6.883, 3.196, 6.061], [2.254, 5.688, 12.235], [4.008, 3.441, 13.377], [3.531, 8.483, 6.334], [2.769, 4.506, 13.18], [0.426, 2.668, 5.301], [4.382, 7.292, 13.506], [5.512, 3.273, 8.456], [0.095, 1.511, 8.288], [1.005, 7.486, 10.352], [8.99, 6.695, 11.34], [2.586, 5.499, 10.627], [0.666, 5.882, 12.45], [6.562, 4.777, 5.932], [5.985, 1.34, 12.006], [8.242, 0.492, 12.819], [8.682, 10.089, 9.336], [9.449, 0.382, 8.191], [4.343, 6.039, 6.256], [8.344, 2.953, 5.453], [7.144, 0.282, 11.689], [5.476, 2.969, 10.044], [6.608, 9.274, 11.763], [0.892, 5.282, 7.127], [4.426, 1.811, 6.214], [4.299, 2.592, 7.637], [5.72, 2.302, 5.366], [7.474, 0.625, 23.797], [2.18, -0.89, 19.06], [2.221, -0.518, 24.216], [0.629, 1.738, 20.157], [3.973, 0.632, 23.796], [2.198, 8.112, 20.573], [0.248, 7.11, 20.135], [2.218, 4.735, 24.224], [0.471, 1.885, 22.218], [9.221, 7.175, 24.166], [3.608, 5.538, 18.846], [5.767, 8.38, 20.533], [4.036, 1.621, 20.053], [5.726, -0.518, 24.22], [3.677, 2.925, 18.328], [7.777, 8.017, 18.156], [3.748, 8.26, 18.528], [7.4, 2.128, 19.958], [0.589, 0.358, 18.692], [0.469, 4.411, 22.409], [3.969, 5.885, 23.794], [9.57, 8.015, 17.008], [9.222, 8.543, 22.687], [5.488, 4.205, 18.573], [7.515, 7.251, 20.032], [5.484, 3.19, 20.492], [9.389, 4.386, 18.63], [8.616, 7.506, 15.377], [9.219, 4.733, 24.227], [0.47, 0.628, 23.797], [5.722, 8.546, 22.691], [3.082, 9.641, 15.746], [5.721, 4.738, 24.223], [9.666, -0.555, 16.473], [0.742, 8.107, 18.43], [2.326, 0.43, 20.565], [7.474, -0.84, 22.399], [5.72, 1.924, 24.171], [9.222, 1.92, 24.179], [2.22, 8.549, 22.688], [2.218, 7.176, 24.16], [0.47, 7.137, 22.207], [7.472, 5.882, 23.796], [0.47, -0.836, 22.401], [9.221, 3.292, 22.704], [7.48, 1.883, 22.218], [5.717, 7.178, 24.166], [2.209, 3.016, 20.491], [3.972, 7.137, 22.208], [8.384, 1.092, 18.581], [10.048, 1.4, 16.993], [0.794, 5.304, 19.517], [3.7, 0.359, 18.39], [4.227, 7.122, 20.059], [0.439, 2.902, 18.461], [7.476, 7.132, 22.21], [3.97, 4.41, 22.411], [7.697, 5.124, 14.477], [3.974, -0.837, 22.404], [5.721, 3.298, 22.701], [2.223, 1.923, 24.171], [5.928, 6.002, 19.656], [8.986, 5.922, 20.028], [7.499, 3.934, 19.032], [0.469, 5.884, 23.793], [9.334, 2.846, 20.549], [2.103, 4.191, 18.535], [9.22, -0.523, 24.217], [9.218, 8.404, 20.596], [7.473, 4.409, 22.41], [2.218, 3.296, 22.7], [3.973, 1.885, 22.214], [7.442, 4.995, 12.076], [9.49, 5.909, 17.364], [6.726, 6.639, 15.765], [5.947, 4.968, 16.81], [5.85, 0.724, 20.1], [9.116, 3.296, 16.723], [10.138, 5.251, 15.136], [8.866, 3.116, 12.733], [5.309, 0.46, 15.619], [6.298, -0.386, 18.016], [11.268, 9.735, 14.536], [0.772, 7.544, 15.734], [3.959, 2.789, 14.834], [1.742, 4.827, 16.718], [6.018, 2.311, 17.719], [1.382, 1.325, 16.221], [2.953, 6.939, 16.612], [6.754, 2.982, 15.482], [4.661, 6.415, 14.784], [3.456, 1.483, 16.483]]}, "run_times": ["melt and quench of 2 cells with the learned potential PET-MAD, 64 runs (164 atoms): 3,224 to 7,169 s each on 4 vCPUs (AMD EPYC, Intel Xeon).", "r²SCAN relaxation, 128 runs (164 atoms): 343 to 2,541 s each on 16 vCPUs (AMD EPYC, Intel Xeon).", "HSE06 single point, 4 runs (164 atoms): 760 to 2,092 s each on 16 vCPUs (AMD EPYC, Intel Xeon)."]}